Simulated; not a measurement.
{"material": "amorphous Al₀.₅Si₀.₅O₁.₅N₀.₁₇ on 4H-SiC", "family": "amorphous insulators on GaN and silicon carbide", "design": {"channel": "4H-SiC", "host": "Al", "guest": "Si", "share": 0.5, "nitrogen": 0.1}, "what": "one cell of amorphous Al₀.₅Si₀.₅O₁.₅N₀.₁₇", "formula": "Al23N7O70Si23", "method": "Quenched from the melt with the learned potential PET-MAD, which also gave the vibrations, and relaxed with its cell in r²SCAN (our DFT code). The gap with vibrations is from one snapshot, so its difference from the gap at rest is noisy. A gap is at Γ. It passes over one filled level for every 20 anions, and up to as many empty ones that are spread over fewer than ten atoms. The optical permittivity is from r²SCAN in VASP.", "check_against_measurements": {"summary": "Barriers for holes were compared with 18 photoemission values from three groups, mostly of simple oxides on GaN. A change of insulator within one group's values was 0.63 eV off, against 1.03 eV for predicting no change, but among the metal oxides alone it was hardly better than predicting no change. Barriers for electrons failed the same check (1.6 eV off, no better than no change), and oxynitrides, the interface's own dipole and the other properties are unchecked.", "properties": {"barrier for holes": {"bar": "missed, with an error in a change of 0.63 eV, where 0.5 was allowed and predicting no change gives 1.03", "least_change_taken_as_resolved": "0.65 eV"}}, "failed": {"barrier for electrons": "an error in a change of 1.63 eV, against a bar of 0.50 and 1.60 for predicting no change"}}, "known_limit": "Against 12 measured cases on GaN and SiC, ten of this method's conduction edges were within about 0.8 eV, as often high as low. MgO's was about 3 eV too low, and that of an oxide of Al and Ti 1.5 eV too high. So a change in the barrier for electrons between insulators was no better than predicting none.", "caveats": ["By our own rule, a cell is partly crystallised if its cations' strongest Bragg peak is over half a perfect crystal's. Glassy ones have 0.15 to 0.4 of it, and some lie between.", "The hybrid's gaps of these glasses can miss those of real films by about 2 eV either way. Silica's is 9.9 eV against a measured 8.9 (Afanas'ev and Stesmans, 2000), and MgO's barriers on GaN are 2.3 eV for holes and 0.1 for electrons, against a measured 1.2 and 2.8 (Supardan and colleagues, 2019)."], "quench_ps": 14.1, "partly_crystallised": false, "density_g_cm3": 2.503, "optical_permittivity_zz": 2.456, "gap_ev": {"r2scan": 4.223, "hse06": 5.298, "dielectric_dependent_pbe0": 7.595, "dielectric_dependent_pbe0_with_vibrations": 7.465}, "cations": {"Al": {"anions_around": 4.174, "median_bond_angstrom": 1.797}, "Si": {"anions_around": 3.957, "median_bond_angstrom": 1.627}}, "largest_force_left_ev_angstrom": 0.05, "structure_from_learned_potential": {"lattice_angstrom": [[11.817, 0.0, 0.0], [0.0, 11.817, 0.0], [0.0, 0.0, 11.817]], "sites_fractional": [["O", 0.4353, 0.0537, 0.9981], ["O", 0.335, 0.2485, 0.6677], ["N", 0.6479, 0.9454, 0.0622], ["O", 0.5772, 0.4912, 0.2712], ["O", 0.9602, 0.5878, 0.6063], ["O", 0.5335, 0.1668, 0.6055], ["O", 0.3275, 0.6755, 0.9519], ["Si", 0.2682, 0.5625, 0.6339], ["O", 0.9979, 0.4869, 0.0147], ["O", 0.0283, 0.0067, 0.1873], ["O", 0.4961, 0.243, 0.8124], ["N", 0.8246, 0.8535, 0.2111], ["O", 0.4088, 0.0462, 0.7398], ["O", 0.4344, 0.8486, 0.0608], ["Al", 0.5948, 0.6353, 0.2099], ["O", 0.2205, 0.4352, 0.6331], ["Si", 0.4887, 0.4975, 0.5613], ["Al", 0.9399, 0.1721, 0.8464], ["O", 0.8199, 0.4278, 0.7543], ["Si", 0.0786, 0.4115, 0.0995], ["O", 0.1165, 0.694, 0.8294], ["Si", 0.0149, 0.231, 0.6088], ["Si", 0.5301, 0.0874, 0.3376], ["Al", 0.0494, 0.6708, 0.6876], ["Si", 0.7237, 0.8392, 0.1166], ["O", 0.2853, 0.7072, 0.189], ["Al", 0.3908, 0.7126, 0.0859], ["O", 0.7042, 0.3044, 0.5702], ["O", 0.6764, 0.7269, 0.8833], ["Al", 0.1713, 0.0428, 0.2206], ["Al", 0.0538, 0.0016, 0.0368], ["Al", 0.8453, 0.823, 0.6525], ["O", 0.8961, 0.9117, 0.5532], ["O", 0.9975, 0.1309, 0.9826], ["Si", 0.6548, 0.1812, 0.5431], ["Si", 0.3001, 0.3119, 0.9739], ["Al", 0.8849, 0.0054, 0.2368], ["O", 0.179, 0.6612, 0.6201], ["O", 0.5362, 0.5421, 0.8754], ["O", 0.6848, 0.708, 0.0989], ["Si", 0.6255, 0.8167, 0.7985], ["O", 0.8753, 0.0548, 0.786], ["Al", 0.9978, 0.7723, 0.8843], ["N", 0.7479, 0.077, 0.5859], ["Si", 0.5105, 0.8305, 0.3706], ["O", 0.3735, 0.4086, 0.9018], ["Al", 0.3236, 0.2297, 0.3456], ["N", 0.8274, 0.1234, 0.1393], ["O", 0.5813, 0.7968, 0.4796], ["O", 0.52, 0.4239, 0.4486], ["Si", 0.4816, 0.1646, 0.0823], ["Al", 0.3071, 0.9765, 0.4421], ["O", 0.6526, 0.3577, 0.8716], ["Al", 0.2613, 0.7219, 0.8178], ["Al", 0.818, 0.3927, 0.6063], ["O", 0.9075, 0.6835, 0.9547], ["O", 0.3745, 0.5694, 0.5475], ["O", 0.3549, 0.5111, 0.2966], ["O", 0.2148, 0.9376, 0.3219], ["Si", 0.8702, 0.0365, 0.5087], ["O", 0.1916, 0.3726, 0.0276], ["O", 0.3945, 0.2658, 0.0665], ["Al", 0.8439, 0.6992, 0.2728], ["Si", 0.7882, 0.3961, 0.8821], ["O", 0.2021, 0.0262, 0.067], ["O", 0.972, 0.1148, 0.5521], ["O", 0.9943, 0.3024, 0.1271], ["O", 0.3252, 0.8276, 0.7423], ["Si", 0.5172, 0.9309, 0.997], ["Al", 0.5162, 0.3987, 0.8177], ["O", 0.8583, 0.0424, 0.3744], ["O", 0.6061, 0.1849, 0.0176], ["O", 0.7736, 0.5103, 0.9741], ["O", 0.5382, 0.8979, 0.8653], ["O", 0.9547, 0.7791, 0.7385], ["Si", 0.7568, 0.0382, 0.7251], ["O", 0.3754, 0.8427, 0.4042], ["O", 0.4358, 0.302, 0.2811], ["Al", 0.6805, 0.0932, 0.1189], ["O", 0.3083, 0.3222, 0.4581], ["Si", 0.2512, 0.3114, 0.58], ["O", 0.5088, 0.613, 0.0799], ["O", 0.2702, 0.979, 0.583], ["Si", 0.9078, 0.2148, 0.0605], ["O", 0.7322, 0.8941, 0.7384], ["O", 0.0203, 0.2326, 0.7452], ["O", 0.9426, 0.3355, 0.5639], ["Si", 0.8655, 0.6218, 0.5149], ["O", 0.5914, 0.5894, 0.5316], ["Si", 0.441, 0.1733, 0.7034], ["O", 0.2182, 0.1692, 0.269], ["O", 0.397, 0.0941, 0.3917], ["Al", 0.6313, 0.2105, 0.8754], ["N", 0.7715, 0.7084, 0.5847], ["O", 0.5689, 0.7531, 0.6911], ["Si", 0.8957, 0.5769, 0.0339], ["O", 0.1816, 0.6742, 0.3686], ["O", 0.9124, 0.6749, 0.3999], ["N", 0.8463, 0.2739, 0.9371], ["O", 0.1282, 0.4851, 0.2019], ["O", 0.619, 0.1614, 0.4102], ["O", 0.3204, 0.5897, 0.7621], ["O", 0.5122, 0.7443, 0.2668], ["O", 0.5596, 0.954, 0.343], ["Al", 0.2243, 0.5765, 0.2681], ["Al", 0.3892, 0.5566, 0.8912], ["Si", 0.3008, 0.9596, 0.7169], ["Al", 0.2541, 0.7873, 0.317], ["O", 0.7892, 0.5003, 0.4912], ["Al", 0.6303, 0.6178, 0.971], ["O", 0.6609, 0.0938, 0.8009], ["N", 0.5426, 0.1174, 0.1992], ["Si", 0.6328, 0.717, 0.5751], ["O", 0.1429, 0.235, 0.5624], ["O", 0.2668, 0.2032, 0.9043], ["O", 0.7079, 0.639, 0.3161], ["Si", 0.458, 0.4287, 0.3183], ["Al", 0.277, 0.0628, 0.9411], ["O", 0.8805, 0.6042, 0.1644], ["O", 0.0212, 0.8893, 0.9601], ["Al", 0.6641, 0.5226, 0.403], ["O", 0.2212, 0.9925, 0.8253], ["O", 0.5014, 0.4336, 0.6766]]}, "structure_after_r2scan": {"lattice_angstrom": [[11.902, -0.145, -0.077], [-0.145, 11.873, -0.008], [-0.077, -0.008, 11.668]], "sites_fractional": [["O", 0.434, 0.0524, 0.9956], ["O", 0.3297, 0.2387, 0.6695], ["N", 0.6456, 0.9458, 0.0635], ["O", 0.5775, 0.4905, 0.2663], ["O", 0.9575, 0.5899, 0.6078], ["O", 0.5299, 0.1694, 0.6036], ["O", 0.3295, 0.672, 0.9525], ["Si", 0.2687, 0.5579, 0.6335], ["O", 1.0, 0.4873, 0.0178], ["O", 0.0266, 0.0093, 0.1885], ["O", 0.4957, 0.2421, 0.8131], ["N", 0.8247, 0.8548, 0.2098], ["O", 0.4113, 0.043, 0.7392], ["O", 0.4314, 0.8493, 0.061], ["Al", 0.5934, 0.6359, 0.2101], ["O", 0.224, 0.4293, 0.6362], ["Si", 0.4866, 0.4976, 0.56], ["Al", 0.9385, 0.1783, 0.8446], ["O", 0.8233, 0.4308, 0.7549], ["Si", 0.0806, 0.41, 0.1002], ["O", 0.1199, 0.6968, 0.83], ["Si", 0.0118, 0.2386, 0.6053], ["Si", 0.5314, 0.0877, 0.3366], ["Al", 0.0517, 0.672, 0.6871], ["Si", 0.7219, 0.841, 0.1162], ["O", 0.2865, 0.7043, 0.1894], ["Al", 0.392, 0.7121, 0.0877], ["O", 0.706, 0.3039, 0.5761], ["O", 0.6776, 0.7293, 0.885], ["Al", 0.1707, 0.0387, 0.222], ["Al", 0.0504, 0.0063, 0.0361], ["Al", 0.8465, 0.8254, 0.6569], ["O", 0.8912, 0.9186, 0.5586], ["O", 0.9948, 0.1339, 0.9819], ["Si", 0.6523, 0.1827, 0.5449], ["Si", 0.2986, 0.3097, 0.9737], ["Al", 0.8839, 0.0063, 0.2363], ["O", 0.1786, 0.6529, 0.6203], ["O", 0.5377, 0.5402, 0.8759], ["O", 0.6838, 0.7088, 0.0998], ["Si", 0.6254, 0.8175, 0.7998], ["O", 0.8726, 0.0603, 0.7852], ["Al", 0.003, 0.7734, 0.8844], ["N", 0.7399, 0.0757, 0.585], ["Si", 0.5129, 0.8321, 0.3699], ["O", 0.3737, 0.4065, 0.9024], ["Al", 0.3271, 0.2264, 0.3483], ["N", 0.8266, 0.1227, 0.1389], ["O", 0.5854, 0.7991, 0.4794], ["O", 0.5222, 0.4261, 0.4463], ["Si", 0.4825, 0.1645, 0.0791], ["Al", 0.3101, 0.974, 0.4392], ["O", 0.6543, 0.3589, 0.8684], ["Al", 0.2651, 0.7182, 0.8176], ["Al", 0.8198, 0.3962, 0.6058], ["O", 0.9146, 0.6802, 0.9519], ["O", 0.3729, 0.566, 0.5448], ["O", 0.3588, 0.5094, 0.293], ["O", 0.2168, 0.9314, 0.3194], ["Si", 0.8617, 0.0398, 0.5094], ["O", 0.1919, 0.3701, 0.0278], ["O", 0.3949, 0.263, 0.0651], ["Al", 0.842, 0.7022, 0.2723], ["Si", 0.7895, 0.3975, 0.8827], ["O", 0.1993, 0.0272, 0.067], ["O", 0.9611, 0.124, 0.5505], ["O", 0.9955, 0.3017, 0.1286], ["O", 0.3278, 0.8249, 0.7413], ["Si", 0.5151, 0.9312, 0.9969], ["Al", 0.5164, 0.3974, 0.8179], ["O", 0.8496, 0.0416, 0.3734], ["O", 0.6067, 0.1855, 0.0162], ["O", 0.7769, 0.51, 0.9754], ["O", 0.5373, 0.8956, 0.8648], ["O", 0.9602, 0.7809, 0.7367], ["Si", 0.7535, 0.0391, 0.7259], ["O", 0.3793, 0.8433, 0.403], ["O", 0.4356, 0.3003, 0.28], ["Al", 0.6794, 0.094, 0.1194], ["O", 0.3137, 0.3184, 0.4616], ["Si", 0.2511, 0.3069, 0.5812], ["O", 0.507, 0.614, 0.0784], ["O", 0.271, 0.9748, 0.5804], ["Si", 0.9066, 0.2151, 0.0611], ["O", 0.7326, 0.8952, 0.7415], ["O", 0.0189, 0.2402, 0.7436], ["O", 0.9431, 0.3436, 0.5602], ["Si", 0.8626, 0.6251, 0.517], ["O", 0.589, 0.5914, 0.5319], ["Si", 0.4394, 0.1711, 0.7032], ["O", 0.2187, 0.1632, 0.2756], ["O", 0.4004, 0.0917, 0.391], ["Al", 0.6325, 0.212, 0.8732], ["N", 0.7708, 0.7092, 0.5892], ["O", 0.5681, 0.753, 0.6912], ["Si", 0.8992, 0.5763, 0.0346], ["O", 0.1893, 0.6691, 0.3734], ["O", 0.9097, 0.6811, 0.4025], ["N", 0.8453, 0.2752, 0.9366], ["O", 0.1318, 0.482, 0.2048], ["O", 0.6195, 0.1656, 0.4091], ["O", 0.3232, 0.5882, 0.762], ["O", 0.5135, 0.7447, 0.2657], ["O", 0.5619, 0.9558, 0.3421], ["Al", 0.229, 0.574, 0.27], ["Al", 0.3918, 0.5544, 0.8932], ["Si", 0.3029, 0.9555, 0.7158], ["Al", 0.257, 0.7836, 0.3176], ["O", 0.7857, 0.5031, 0.4919], ["Al", 0.6304, 0.6192, 0.9713], ["O", 0.6591, 0.0939, 0.8012], ["N", 0.5427, 0.1182, 0.1977], ["Si", 0.6333, 0.7181, 0.5759], ["O", 0.1381, 0.2376, 0.5572], ["O", 0.2635, 0.2003, 0.9038], ["O", 0.7066, 0.6406, 0.3169], ["Si", 0.4593, 0.4274, 0.3141], ["Al", 0.2759, 0.0609, 0.9408], ["O", 0.8811, 0.6071, 0.1654], ["O", 0.018, 0.8924, 0.96], ["Al", 0.6614, 0.5239, 0.4033], ["O", 0.2231, 0.9875, 0.8232], ["O", 0.498, 0.4315, 0.6752]]}, "run_times": ["r²SCAN and HSE06 on the channel's crystal in our DFT code (8 atoms): 8 s on 16 vCPUs (Intel Xeon).", "melt, quench and vibrations of the glass with PET-MAD, 6 runs (123 atoms): 2,632 to 2,763 s each on 4 vCPUs (AMD EPYC).", "r²SCAN relaxation of the glass in our DFT code, 6 runs (123 atoms): 181 to 323 s each on 16 vCPUs (AMD EPYC, Intel Xeon).", "levels of the glass in our DFT code, once with HSE06 and twice with dielectric-dependent PBE0, 6 runs (123 atoms): 155 to 327 s each on 16 vCPUs (AMD EPYC).", "melt and quench of the insulator on the channel with PET-MAD, 10 runs (292 atoms): 1,118 to 3,068 s each on 16 vCPUs (AMD EPYC).", "r²SCAN relaxation of the stack in our DFT code, 10 runs (388 atoms): 164 to 486 s each on 16 vCPUs (AMD EPYC, Intel Xeon)."]}